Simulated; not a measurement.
{"defect": "Ge in place of Si", "place": "1.1 Å into the amorphous SiO₂ from interface 2, strained Si₀.₇₅Ge₀.₂₅(110) under SiO₂", "stack": "SiO₂ on strained Si₀.₇₅Ge₀.₂₅(110)", "series": ["Ge on the Si site of amorphous SiO₂ in a stack of SiO₂ on strained Si₀.₇₅Ge₀.₂₅(110), by its depth at interface 2, strained Si₀.₇₅Ge₀.₂₅(110) under SiO₂"], "model": "The clean cell has 231 atoms and is 10.9 × 11.5 Å in the plane. It repeats 19 Å of Si₀.₇₅Ge₀.₂₅ and 12 Å of amorphous SiO₂, with no vacuum. In the plane the Si₀.₇₅Ge₀.₂₅ has r²SCAN's lattice constant of Si (a = 5.444 Å). The alloy has its share of Ge in each plane, at random, but its atoms that bond to the film's anions are all Si, and so are those that bear H. Its band edges are those of a 16-atom cell, which in r²SCAN lay within 0.06 eV (about 10% of the gap) of the mean of six random 64-atom ones. The film is one small, fully bonded network of about 2.3 g/cm³, which stands in for the glass. The channel's atoms with one, two and three bonds to O number 10, 1 and 0 at interface 1, and 10, 0 and 0 at interface 2. The cell has the bonds of a model of SiO₂ on Si(110). That is one of 48 networks that were annealed by switching bonds under a model of springs, with six H atoms on chosen sorts of site. The learned potential PET-MAD relaxed the lowest, and r²SCAN chose among eight for a low energy, a clean gap, a small field in the channel and a usual density. The cell was aged until 47 anneals and pushes with PET-MAD proposed nothing that r²SCAN put 0.01 eV lower. r²SCAN then relaxed its atoms and its period. A real interface has many local structures, and this is only one.", "method": "Plane-wave PAW DFT in our DFT code, with waves that fade out about a cutoff of 510 eV and end at 561, the one k-point (¼, ¼, ¼) and 0.01 eV of Gaussian smearing. The meta-GGA r²SCAN and the screened hybrid HSE06 each relaxed all the atoms, at a fixed lattice. The learned potential PET-MAD, which knows no charge, relaxed 46 starts near this site and proposed 11 forms. Rough neutral single points, and then the relaxed states' orbitals, suggested which charges could be stable with the Fermi level between about -1.6 and 2.5 eV on HSE06's scale below. No charge past ±4 was tried, nor past ±2 in a cell that differs from the clean one only by an O atom or an added H. r²SCAN relaxed the likeliest forms, and some that were built by rule, with the charge 0 or −1. In each charge that it held, it also relaxed any new form among the lowest two that another learned potential found from those forms and 32 or more distortions. That search had two rounds, whose starts and forms are counted together, repeats included. The second had more and other distortions, and handed up to twice as many forms to r²SCAN. HSE06 relaxed the lowest of them and further starts, with the charge 0. Each charge's lowest state was then solved again, in every functional, with a free spin and a search for lower electronic states. A charge counts only if it stays at the defect. Its periodic images are removed by this study's own solution of Komsa and Pasquarello's model, with a Gaussian charge and a fitted dipole between layers of calculated permittivity, lined up at the far atoms. As a check, HSE06 relaxed each state again in a cell of twice the area, without that search. A layer's band edges are calculated apart, in the same functional on a k-mesh, and lined up by the potential at its inner atoms. They are the bulk material's, and lack a thin layer's confinement, though a monolayer's are those of the lone sheet. A crystal's have r²SCAN's shift from spin–orbit coupling, which nothing else has, and a glass's lie in the tails of its bands. No energy has vibrations or temperature.", "known_errors": "Against 10 measured levels of dangling bonds at Si and SiC under SiO₂, HSE06 was 0.58 eV off on average (28% of the gap). That failed our check, as it did no better between like cases than predicting no change. On Si its +1/0 levels were on average 0.31 eV too low (28%), and its 0/−1 levels 0.13 eV too high (12%). On SiC those of a C adatom over a second-layer C, which may not be the measured centre, were 2.01 eV too high (62%). Against 46 measured levels of main-group defects in bulk crystals, placed in the middle of such stacks' channels, HSE06 gave a value for 43, and was 0.13 eV off on average (7% of the gap). That missed our marks, but beat predicting no change between like cases. Against 24 measured levels of transition metals placed likewise, HSE06 was 0.18 eV off on average (13% of the gap). That passed our check. Against 9 measured levels in insulators, which are less surely assigned, HSE06 gave a value for 7, and was 0.54 eV off on average (8% of the insulator's calculated gap), mostly too low. That missed our marks, but beat predicting no change between like cases. Against 36 measured valence offsets at insulators, HSE06 was 0.73 eV off on average (36% of their size), mostly too low. That missed our marks, but beat predicting no change between like cases. HSE06's isotropic hyperfine couplings were a median of 22% from 9 measured ones. That missed our marks, but beat predicting no change between like cases. A 4×4 k-mesh moved r²SCAN's formation energies of seven defects by up to 0.03 eV (about 1%) in a stack on Si that is 12 Å wide, and a Si vacancy's by 0.18 eV (about 5%) in one of 11 Å. The search for forms had one round unless the method says two, and it can miss a lower one, above all in a glass. After one round, a harder search put some charge over 0.1 eV lower in r²SCAN in 18 of 70 random defects, by 0.55 eV on average (19% of those formation energies) and up to 1.3. After two, a third round did so in 8 of 50 others, by 0.47 eV on average (23% of those formation energies) and up to 1.0. A state with fewer than two unpaired electrons had our DFT code's light search for lower electronic states, and its standard one lowered none of 180 such states. In 139 defects, VASP's r²SCAN levels on the same structures differed by 0.02 eV on average (0.8% of the first layer's HSE06 gap).", "notes": ["In HSE06 these atoms have left their sites in the clean stack, by up to 2.5 Å: in charge 0, O219. The energies and levels of such a charge include that rearrangement.", "Other charges were tried only in r²SCAN, which gave none that HSE06 took up. This cell can't show a shallow level.", "The defect may have further levels in its own layer's wider gap, since a charge whose orbital lies in the bands of Si₀.₇₅Ge₀.₂₅ can't be kept on it here."], "conventions": "Edges, levels and orbitals count from each functional's own valence edge of Si₀.₇₅Ge₀.₂₅, where that layer comes nearest to the defect. A formation energy has the Fermi level there, and exchanges atoms with Ge and Si. A solid element has its r²SCAN structure, a dense k-mesh, and no spin unless it's Cr, Mn, Fe, Co or Ni. Atoms keep their numbers in the clean stack. The near atoms' places count from the defect's centre, with z across the layers. Each is at its periodic image nearest that, so a bond may cross the cell's edge. An IAO charge is an atom's charge in our DFT code's intrinsic atomic orbitals.", "the_site_in_the_clean_stack_in_HSE06": {"atoms": [{"atom": "Si135", "bonds_angstrom": ["O 1.606", "O 1.613", "O 1.614", "O 1.616"], "bond_angles_degrees": [106.4, 107.6, 108.3, 108.8, 112.6, 113.2], "iao_charge": 1.8}]}, "band_edges_eV": {"HSE06": {"Si₀.₇₅Ge₀.₂₅": {"valence": 0.0, "conduction": 0.9}, "amorphous SiO₂": {"valence": -3.87, "conduction": 3.61}}, "HISS": {"Si₀.₇₅Ge₀.₂₅": {"valence": 0.0, "conduction": 1.16}, "amorphous SiO₂": {"valence": -4.38, "conduction": 4.16}}, "TASK": {"Si₀.₇₅Ge₀.₂₅": {"valence": 0.0, "conduction": 0.82}, "amorphous SiO₂": {"valence": -3.63, "conduction": 4.87}}, "r²SCAN": {"Si₀.₇₅Ge₀.₂₅": {"valence": 0.0, "conduction": 0.55}, "amorphous SiO₂": {"valence": -3.26, "conduction": 3.1}}, "G₀W₀ from HSE06, in the bulk crystal, on HSE06's scale, with no like correction to the defect's levels": {"known_error": "G₀W₀'s edges aren't shown to be better than the hybrids'. It has no vertex terms or vibrations, its gap of Si is 1.41 eV, or 26% over the 1.12 measured at room temperature, and a start from r²SCAN made seven crystals' gaps 6 to 15% narrower.", "Si₀.₇₅Ge₀.₂₅": {"valence": -0.55, "conduction": 0.61}}}, "lowest held charges as the Fermi level rises through the gap of Si₀.₇₅Ge₀.₂₅": {"HSE06": ["0"], "HISS": ["0"], "TASK": ["0"], "r²SCAN": ["0"]}, "charge_states": [{"charge": "0", "formation_energy_eV": {"HSE06": 3.75, "HISS": 4.0, "r²SCAN": 3.74}, "in_HSE06": {"net_spin_moment_mu_B": 0, "atoms": [{"atom": "Ge232", "bonds_angstrom": {"O218": 1.752, "O196": 1.773, "O219": 1.774, "Si6": 2.453}, "bond_angles_degrees": [95.4, 96.8, 97.5, 107.3, 108.4, 147.5], "iao_charge": 1.23}, {"atom": "Si1", "bonds_angstrom": {"O173": 1.599, "O221": 1.643, "Si7": 2.337, "Si23": 2.413}, "bond_angles_degrees": [94.2, 103.9, 110.7, 111.2, 112.1, 122.6], "iao_charge": 1.05, "iao_charge_in_the_clean_stack": 0.53}, {"atom": "Si3", "bonds_angstrom": {"O173": 1.606, "O219": 1.625, "Si14": 2.272, "Si4": 2.319}, "bond_angles_degrees": [89.8, 102.6, 109.5, 114.0, 118.1, 122.6], "iao_charge": 1.01, "iao_charge_in_the_clean_stack": 0.49}, {"atom": "Si6", "bonds_angstrom": {"Si15": 2.338, "Si11": 2.34, "Si5": 2.365, "Ge232": 2.453}, "bond_angles_degrees": [92.4, 107.4, 108.6, 110.5, 111.7, 124.9], "iao_charge": -0.09, "iao_charge_in_the_clean_stack": 0.48}, {"atom": "O219", "bonds_angstrom": {"Si3": 1.625, "Ge232": 1.774}, "bond_angles_degrees": [128.5], "iao_charge": -0.87, "iao_charge_in_the_clean_stack": -0.9}], "new_bonds_angstrom": {"Si1–O173": 1.6, "Si3–O219": 1.63, "Si6–Ge232": 2.45, "O196–Ge232": 1.77, "O218–Ge232": 1.75, "O219–Ge232": 1.77}, "broken_bonds_angstrom": {"Si1–Si3": 3.13, "Si6–O219": 3.16}, "largest_move_of_a_host_atom_angstrom": {"within 5 Å": 2.56, "beyond": 0.42}, "included_correction_for_periodic_images_eV": 0.0, "near_atoms_angstrom": {"Ge232": [0.0, 0.0, 0.0], "O218": [1.02, 0.86, -1.14], "O196": [-1.27, -0.43, -1.15], "O219": [-0.92, 1.19, 0.93], "Si6": [1.42, -0.7, 1.87], "Si3": [-2.12, 0.93, 2.0], "Si151": [-2.28, 0.48, -2.03], "H124": [-1.48, -2.66, 0.72], "Si145": [2.47, 1.53, -1.19], "H125": [0.49, 3.23, 0.81], "Si5": [2.76, 1.24, 1.71], "O231": [3.34, 1.18, 0.16], "O195": [-2.83, 1.82, -1.27], "O172": [2.48, -2.4, -1.76], "Si15": [0.19, -0.75, 3.86], "O162": [-1.67, 0.95, -3.45], "Si2": [1.46, 3.18, 1.93], "Si4": [-3.64, -0.81, 1.78], "O173": [-3.3, 1.99, 1.75], "Si11": [2.86, -2.55, 1.84], "Si14": [-1.07, 1.19, 4.0], "Si1": [-3.94, 3.44, 1.54], "O221": [-4.58, 3.39, 0.03], "Si7": [-2.32, 5.11, 1.76], "Si23": [-5.31, 3.32, 3.53]}}, "change of HSE06's formation energy in a cell of twice the area, eV": -0.04, "higher_forms_without_the_electronic_search": {"r²SCAN": [{"eV_higher": 0.17, "net_spin_moment_mu_B": 0, "new_bonds_angstrom": {"O173–Ge232": 1.74, "O196–Ge232": 1.73, "O218–Ge232": 1.72, "O219–Ge232": 1.73}}, {"eV_higher": 0.38, "net_spin_moment_mu_B": 0, "new_bonds_angstrom": {"Si1–O173": 1.65, "Si3–O219": 1.74, "O196–Ge232": 1.81, "O218–Ge232": 1.82, "O219–Ge232": 2.14}, "broken_bonds_angstrom": {"Si1–Si3": 3.08}}, {"eV_higher": 0.52, "net_spin_moment_mu_B": 0, "new_bonds_angstrom": {"Si3–O196": 1.7, "Si14–O173": 1.65, "O218–Ge232": 1.8, "O219–Ge232": 1.79}, "broken_bonds_angstrom": {"Si3–Si14": 3.07}}]}}], "to_add_to_HSE06's_formation_energies_eV": {"with Si from amorphous SiO₂ that is in equilibrium with the element O": -8.58}, "charges_tried_and_not_held": {"r²SCAN": {"−1": "an electron lay in the stack's own empty states, wholly or in part"}}, "agreement_of_the_functionals": {"formation_energies_of_one_sign": "1 of 1"}, "run_times": ["r²SCAN relaxation in our DFT code (231 atoms): 51 s on 16 vCPUs (AMD EPYC).", "search of the defect's forms with the learned potential PET-MAD, 2 runs (231 atoms): 236 to 277 s each on 16 vCPUs (AMD EPYC, Intel Xeon).", "r²SCAN single point with a search for lower states in our DFT code (231 atoms): 155 s on 16 vCPUs (AMD EPYC).", "r²SCAN rough single points on the proposed forms in our DFT code, 4 runs (231 atoms): 30 to 134 s each on 16 vCPUs (AMD EPYC 9755, Intel Xeon 6975P-C).", "r²SCAN relaxation in our DFT code, 8 runs (231 atoms): 11 to 22 s each on one H100.", "relaxations with a learned potential, and not DFT, 2 runs (231 atoms): 7 to 9 s each on one shared H100.", "r²SCAN single point with a search for lower states in our DFT code, 2 runs (231 atoms): 17 to 19 s each on one H100.", "HSE06 relaxation in our DFT code (231 atoms): 279 s on 16 vCPUs (AMD EPYC).", "HSE06 single point with a search for lower states in our DFT code (231 atoms): 31 s on one H200.", "HSE06 relaxation in our DFT code, 3 runs (231 to 462 atoms): 18 to 38 s each on one H100.", "HSE06 single point with a search for lower states in our DFT code (231 atoms): 33 s on one H100.", "HISS single point with a search for lower states in our DFT code (231 atoms): 50 s on one H100.", "HISS single point with a search for lower states in our DFT code (231 atoms): 48 s on one H200.", "TASK single point with a search for lower states in our DFT code (231 atoms): 12 s on one H100.", "TASK single point with a search for lower states in our DFT code (231 atoms): 124 s on 16 vCPUs (AMD EPYC).", "HSE06 relaxation in our DFT code (462 atoms): 39 s on one H200."]}